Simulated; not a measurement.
{"film": "amorphous Al₂SiO₅", "gas": "O₂", "method": "Plane-wave PAW DFT in VASP 6.6.1, at Γ, in fixed periodic cells with one neutral molecule or atom of the gas. The learned potential PET-MAD-S 1.6, with D3, proposed the sites and paths, and chose the optimiser's steps. It knows no spin, so it was shown N₂ in place of O₂. The search can therefore miss places where O₂ takes an electron from the film or reacts with it. Any structure here was then relaxed on r²SCAN+rVV10's own forces, with a cutoff of 400 eV and VASP's standard PAW datasets for most non-metals. Those settings also gave the vibrations, and leave multiple bonds such as N₂'s about 1% too long. Energies are single points at those structures, with more accurate datasets and a cutoff of 600 eV, in r²SCAN+rVV10, rev-vdW-DF2, PBE0-D3(BJ) and r²SCAN. The last lacks long-range dispersion, and any of them may prefer another site or path than the first's. O₂ is held in its triplet. Energies have no zero-point or thermal term, unless they say so.", "cells": "The film is modelled by 6 periodic cells, with no surface, which were chosen from 8 for a low energy, a wide gap and few dangling bonds. First the learned potential PET-MAD-S 1.6 quenched them from the melt at a median of about 70 K/ps, with springs to keep hot anions from pairing. r²SCAN, in an earlier build of our DFT code, then aged each by keeping whichever of over 100 local disturbances lowered it, and r²SCAN+rVV10 relaxed it to zero stress. This case tried 5 of them, with their atoms relaxed again in VASP.", "check_against_measurements": "This case has no verdict of its own. r²SCAN+rVV10's medians, with zero-point energy, were compared with measurements by marks that were set beforehand. For He, Ne, H₂, O₂, Ar and N₂ in plain, melt-quenched amorphous SiO₂ they're 0.07 eV from silica glass's heats of solution on average, and five bind too strongly. That passes the mark of 0.1 eV, but is 64% of their mean size, so it shows little more than that they're small. SiO₂ of ordinary density that was built by bond switching does the same.", "known_errors": "These are in r²SCAN+rVV10, with percentages of the values' mean size. A case's cells scatter by 0.12 eV (33%) on average, as a standard deviation, so a median of five is itself rough. In cells of 22 films, nearly all of light elements, eight k-points, relaxing at the final settings, or single points in a second code (our DFT code) each moved the value by at most 0.006 eV (under 2%) on average, as did eight copies of the cell with one molecule, in the learned potential. A harder search from another seed found a site more than 0.05 eV lower in 1 of 30 cells, by 0.38 eV (57% of that one).", "film_alone": {"atoms_in_a_cell": {"Al": 28, "O": 70, "Si": 14}, "density_g_per_cm3": 2.81, "median_gap_at_Γ_eV": {"r²SCAN+rVV10": 4.51, "rev-vdW-DF2": 3.9, "PBE0-D3(BJ)": 6.47, "r²SCAN": 4.6}}, "definitions": "A cell's energy of solution is that of moving one molecule or atom from the vacuum to the lowest site found in that cell, and is negative where it binds. The gas has to stay whole, with no new covalent bond, though it may bind to a metal's ion, and H₂O, NH₃, HF and H₂ to any cation. The potential relaxed it from dozens of starts in each cell, and r²SCAN+rVV10 from the lowest few of those. A real film also has rare sites that cells so small lack, which could hold the first of a gas more tightly. The gas's vibrations are harmonic, with the film held. One whose force constant is negative or under 0.05 eV/Å² is listed as soft, and is raised to that wherever it's used. The film's strain energy is that of its atoms as they stand, with the gas taken away, minus the relaxed film's. Two of the film's atoms count as bonded up to 0.33 Å beyond their covalent radii's sum, but not a metal to a metal, Si or Ge, nor two cations that only share an edge. A bond is listed as broken or made only if their distance also changes by more than 0.5 Å.", "cells_with_a_value": 5, "free_gas_in_r²SCAN+rVV10": {"bonds_Å": [1.224], "wavenumbers_per_cm": [1640]}, "median_energy_of_solution_eV": {"r²SCAN+rVV10": 0.0, "rev-vdW-DF2": 0.14, "PBE0-D3(BJ)": 0.25, "r²SCAN": 0.28}, "methods_with_dispersion_agree": {"on_the_sign": false, "spread_eV": 0.25}, "r²SCAN+rVV10's_median_with_the_gas's_zero-point_energy_eV": 0.05, "by_cell": {"cell 1": {"energy_above_the_free_gas_eV": {"r²SCAN+rVV10": 0.44, "rev-vdW-DF2": 0.53, "PBE0-D3(BJ)": 0.69, "r²SCAN": 0.77}, "r²SCAN+rVV10": {"zero-point_energy_above_the_free_gas's_eV": 0.05, "gas's_wavenumbers_per_cm": [100, 160, 200, 200, 250, 1590], "gas's_bonds_Å": [1.226], "nearest_contacts_Å": "O···O 2.55, O···O 2.57, O···O 2.60, O···O 2.61, O···O 2.73, O···O 2.77", "gas's_Bader_charge": -0.09, "gas's_share_of_its_free_spin": 0.97, "from_its_centre_to_the_untouched_film's_nearest_atom_Å": 2.39, "film's_largest_move_Å": "O 0.33", "film's_strain_energy_eV": 0.17, "film's_bonds_changed": "none", "gas's_atoms_from_its_centre_Å": "O 0.55 -0.26 -0.04; O -0.55 0.26 0.04", "film's_atoms_within_4_Å_of_that_centre": "O -0.60 -2.39 -0.84; O -0.28 -0.21 -2.68; O 1.49 2.00 1.26; O 1.44 -0.45 2.37; O 0.69 2.43 -1.30; Al -1.35 -1.45 -2.12; O -0.93 1.43 2.47; O 2.76 0.93 -0.76; Si 1.97 2.29 -0.29; Al -0.11 1.55 -2.65; O -3.06 0.61 0.62; Al -2.40 0.36 2.17; Al 0.89 -3.21 -0.07; O -1.38 -1.00 2.91; O -2.89 -0.86 -1.52; O 0.39 -2.83 1.82; Al 0.04 0.21 3.39; Si 1.80 -2.05 2.09; O 2.44 -2.36 0.62; Al -0.01 2.90 2.01; Al 2.53 1.07 2.53; O -1.50 2.49 -2.42; Si -3.77 0.39 -0.79; Al -0.84 3.68 -1.12; Si 3.39 0.06 -2.01; O 2.36 -0.60 -3.12"}}, "cell 2": {"energy_above_the_free_gas_eV": {"r²SCAN+rVV10": -0.11, "rev-vdW-DF2": 0.04, "PBE0-D3(BJ)": 0.09, "r²SCAN": 0.19}, "r²SCAN+rVV10": {"zero-point_energy_above_the_free_gas's_eV": 0.04, "gas's_wavenumbers_per_cm": [70, 90, 110, 180, 200, 1610], "gas's_bonds_Å": [1.227], "nearest_contacts_Å": "O···O 2.70, O···O 2.78, O···O 2.84, O···O 2.87, O···Al 2.91, O···O 2.91", "gas's_Bader_charge": -0.05, "gas's_share_of_its_free_spin": 0.98, "from_its_centre_to_the_untouched_film's_nearest_atom_Å": 2.53, "film's_largest_move_Å": "O 0.14", "film's_strain_energy_eV": 0.05, "film's_bonds_changed": "none", "gas's_atoms_from_its_centre_Å": "O 0.05 -0.16 0.59; O -0.05 0.16 -0.59", "film's_atoms_within_4_Å_of_that_centre": "O -2.62 0.21 0.30; O 2.58 -1.06 -0.12; Al 2.78 0.64 0.00; O -2.21 -1.71 -1.15; O 0.80 2.96 0.55; O 2.22 1.81 -1.21; O 2.39 1.24 1.61; O -1.60 -2.17 1.75; Si -3.00 -0.11 -1.29; O 0.03 -2.09 -2.57; Si 1.28 2.40 2.04; Al -1.78 -2.93 0.13; O -0.10 2.02 2.78; Al 1.66 1.32 -2.85; O 0.01 1.60 -3.22; O 2.07 -0.34 -2.94; O -1.28 3.08 -1.50; O -2.32 -0.08 -2.87; O 0.00 -0.56 3.69; O -2.28 0.46 2.92; Si -3.32 0.21 1.73; Al -1.64 -1.78 -2.88; O -0.34 -3.76 -0.30; Al -0.50 3.92 -0.21; Al -0.83 -2.02 3.31"}}, "cell 3": {"energy_above_the_free_gas_eV": {"r²SCAN+rVV10": -0.31, "rev-vdW-DF2": -0.22, "PBE0-D3(BJ)": -0.17, "r²SCAN": -0.05}, "r²SCAN+rVV10": {"zero-point_energy_above_the_free_gas's_eV": 0.03, "gas's_wavenumbers_per_cm": ["soft", 70, 100, 110, 170, 1620], "gas's_bonds_Å": [1.224], "nearest_contacts_Å": "O···Al 2.67, O···O 2.72, O···O 2.85, O···O 2.91, O···O 2.96, O···O 2.96", "gas's_Bader_charge": -0.04, "gas's_share_of_its_free_spin": 0.98, "from_its_centre_to_the_untouched_film's_nearest_atom_Å": 2.72, "film's_largest_move_Å": "O 0.06", "film's_strain_energy_eV": 0.02, "film's_bonds_changed": "none", "gas's_atoms_from_its_centre_Å": "O -0.31 0.50 0.16; O 0.31 -0.50 -0.16", "film's_atoms_within_4_Å_of_that_centre": "O 2.35 0.27 1.46; O -1.59 -2.62 0.67; Al 0.02 -3.15 -0.25; O -0.62 -2.57 -1.87; O -2.12 -0.39 2.47; O 0.79 -0.81 -3.10; O -2.59 1.57 -1.31; O 3.00 1.71 -0.79; O 1.74 -2.78 -1.39; Si 3.45 0.92 0.49; Al -1.72 -2.06 2.43; Si 0.84 -2.37 -2.71; O -2.31 -0.83 -2.84; Al -3.29 0.12 -1.81; Al -2.78 1.22 2.28; O -2.55 2.78 0.99; Al 2.26 1.01 3.05; O -3.78 -0.95 -0.49; O 1.00 -3.62 1.18; Al 2.15 2.76 -1.89; O 0.92 3.69 -1.20"}}, "cell 4": {"energy_above_the_free_gas_eV": {"r²SCAN+rVV10": 0.0, "rev-vdW-DF2": 0.14, "PBE0-D3(BJ)": 0.25, "r²SCAN": 0.28}, "r²SCAN+rVV10": {"zero-point_energy_above_the_free_gas's_eV": 0.05, "gas's_wavenumbers_per_cm": [80, 110, 160, 220, 280, 1580], "gas's_bonds_Å": [1.226], "nearest_contacts_Å": "O···Al 2.22, O···O 2.53, O···O 2.57, O···O 2.58, O···O 2.68, O···O 2.68", "gas's_Bader_charge": -0.1, "gas's_share_of_its_free_spin": 0.95, "from_its_centre_to_the_untouched_film's_nearest_atom_Å": 2.49, "film's_largest_move_Å": "O 0.30", "film's_strain_energy_eV": 0.15, "film's_bonds_changed": "none", "gas's_atoms_from_its_centre_Å": "O 0.07 0.59 0.15; O -0.07 -0.59 -0.15", "film's_atoms_within_4_Å_of_that_centre": "Al 0.07 1.40 2.22; O -0.73 1.51 -2.12; O -0.95 -0.03 2.59; O -2.47 -1.08 0.67; O 1.71 0.50 2.27; O 1.50 -1.94 -1.61; O 3.19 -0.63 0.12; O 0.85 2.85 1.36; Si -2.32 -0.73 2.23; Si 2.61 -2.07 -0.47; Si -0.15 2.96 -1.66; O 1.40 2.84 -1.26; O -2.27 -0.47 -2.74; O -1.53 2.56 2.10; Al 2.19 2.95 0.27; Al -2.46 -2.76 0.18; O 2.06 -3.00 0.73; Al 3.38 0.35 1.60; Si -1.64 0.90 -3.28; O -0.97 -3.62 0.68; O -1.12 3.64 -0.53"}}, "cell 5": {"energy_above_the_free_gas_eV": {"r²SCAN+rVV10": 0.27, "rev-vdW-DF2": 0.39, "PBE0-D3(BJ)": 0.53, "r²SCAN": 0.58}, "r²SCAN+rVV10": {"zero-point_energy_above_the_free_gas's_eV": 0.05, "gas's_wavenumbers_per_cm": [90, 120, 190, 220, 230, 1580], "gas's_bonds_Å": [1.228], "nearest_contacts_Å": "O···Al 2.54, O···O 2.56, O···O 2.66, O···O 2.68, O···O 2.68, O···O 2.75", "gas's_Bader_charge": -0.09, "gas's_share_of_its_free_spin": 0.97, "from_its_centre_to_the_untouched_film's_nearest_atom_Å": 2.38, "film's_largest_move_Å": "O 0.65", "film's_strain_energy_eV": 0.2, "film's_bonds_changed": {"made": {"Al–O": 1}}, "gas's_atoms_from_its_centre_Å": "O 0.00 0.44 0.43; O 0.00 -0.44 -0.43", "film's_atoms_within_4_Å_of_that_centre": "O 0.00 -1.84 1.96; O -2.49 -0.28 -1.01; O 1.55 0.95 -2.08; O 2.33 -1.39 0.89; Al -1.54 -0.08 -2.41; O 0.30 2.85 -0.71; Si 1.50 -1.22 2.32; O 1.34 0.27 2.74; Si 0.58 2.24 -2.15; O -2.04 2.38 0.38; O -0.90 1.66 -2.61; O 1.98 -1.88 -1.81; Si 2.19 -2.50 -0.37; O -0.20 -0.84 -3.26; Al -1.68 -1.41 2.61; O -2.10 0.38 2.67; Al 1.70 -0.67 -3.04; Si -0.98 3.52 0.03; Al -3.39 -1.45 -0.17; Al -2.90 1.63 1.64; O 1.08 -3.58 0.08; O -2.86 -2.06 1.41; Al 3.39 1.19 -1.76"}}}, "notes_on_the_results": {"doubts": ["At cell 5's lowest site, the film has settled 0.06 eV below its first form, even with the gas taken out, so that energy counts from the settled film."]}, "run_times": ["r²SCAN+rVV10 relaxation and vibrations of the free gas, in VASP (2 atoms): 442 s on 16 vCPUs (AMD EPYC).", "single points in r²SCAN+rVV10, then rev-vdW-DF2, then r²SCAN, then PBE0-D3(BJ), in VASP, 17 runs (2 to 114 atoms): 340 to 3,235 s each on 16 vCPUs (AMD EPYC, Intel Xeon).", "r²SCAN+rVV10 relaxation of the film alone, in VASP, 12 runs (112 atoms): 148 to 567 s each on 16 vCPUs (AMD EPYC, Intel Xeon).", "the search for sites and paths with the learned potential PET-MAD-S 1.6, 5 runs (114 atoms): 3,905 to 9,445 s each on 16 vCPUs (AMD EPYC).", "r²SCAN+rVV10 relaxation of the gas at a site, in VASP, 11 runs (114 atoms): 384 to 699 s each on 16 vCPUs (AMD EPYC, Intel Xeon).", "r²SCAN+rVV10 search for the saddle at a top, in VASP, 10 runs (114 atoms): 804 to 1,323 s each on 16 vCPUs (AMD EPYC).", "r²SCAN+rVV10 relaxations from both sides of the highest top, in VASP, 5 runs (114 atoms): 2,203 to 3,631 s each on 16 vCPUs (AMD EPYC).", "single points in r²SCAN+rVV10, in VASP, 10 runs (112 atoms): 186 to 298 s each on 16 vCPUs (AMD EPYC, Intel Xeon).", "r²SCAN+rVV10 vibrations of the gas in the held film, in VASP, 10 runs (114 atoms): 758 to 1,979 s each on 16 vCPUs (AMD EPYC)."]}